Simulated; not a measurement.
{"formula": "La2Si2O7", "space_group": "P2_1/c", "property": "surface energy and band edges", "of": {"face": "(1 0 0)", "termination": "La, with O at 0.48 Å beneath it as cut"}, "method": {"name": "r²SCAN on a slab", "program": "dft"}, "notes": ["The cut isn't flat, but goes round some atoms.", "The cut breaks 16.0 La–O (2.50 to 2.83 Å) bonds per nm², for the two new faces together.", "The slab is bare and stoichiometric. A learned potential (PET-OMat) chose its cut and starting positions, from which r²SCAN relaxed it.", "The remaining notes are on the crystal's structure and ground state.", "The gap in r²SCAN is typically 20 to 30% too narrow, by our tests."], "caution": "Some of these results are doubtful; see the notes after them.", "structure": {"cell": {"a": 5.444, "b": 8.794, "c": 14.23, "beta": 112.09}, "sites": [["La", "4e", 0.0201, 0.189, 0.2673], ["La", "4e", 0.346, 0.1097, 0.5891], ["Si", "4e", 0.2945, 0.7431, 0.028], ["Si", "4e", 0.4113, 0.5094, 0.6795], ["O", "4e", 0.0754, 0.6529, 0.0598], ["O", "4e", 0.2277, 0.7339, 0.9077], ["O", "4e", 0.2462, 0.5856, 0.7417], ["O", "4e", 0.2738, 0.035, 0.7538], ["O", "4e", 0.3345, 0.1683, 0.1734], ["O", "4e", 0.3315, 0.5821, 0.5668], ["O", "4e", 0.4294, 0.1445, 0.4208]], "relaxed_in": "r²SCAN", "starting_structure": "a calculated one from the Materials Project", "slab": {"atoms": 132, "thickness_A": 15.1, "surface_cell": {"a": 8.79, "b": 14.23, "gamma": 90.0}}}, "values": {"surface_energy_J_per_m2": null, "ionisation_energy_eV": null, "electron_affinity_eV": null}, "ground_state": {"method": "r²SCAN", "program": "dft", "energy_above_hull_meV_per_atom": 5, "magnetic_order": "none"}, "notes_on_the_results": {"notes": ["More than 3.5 Å below the face, neighbouring atoms move 1.1 Å against each other as the slab relaxes, so it may no longer be a piece of this crystal. So its figures are unreliable, and none is given as a value.", "The remaining notes are on the crystal's structure and ground state.", "The crystal lies 5 meV per atom above another structure of this formula, in space group P4_1."], "on_the_method": {"known_error": "None applies, since it gives no value."}}, "run_times": {"this_property": ["The learned potential PET-OMat, first guess at the structure, which DFT may not use (44 atoms): 10 s on 4 vCPUs (Intel Xeon).", "The learned potential PET-OMat, screening and relaxations of candidate slabs, 5 runs: from 9 s (at most 128 atoms) to 22 min (at most 200 atoms, 11 faces) on 16 vCPUs (AMD EPYC), summing to 45 min.", "r²SCAN relaxation in a fixed cell, 5 runs (cell with vacuum): from 23 s (44 atoms, 6 k-points, 10 steps) to 3.6 min (132 atoms, 4 k-points, 10 steps) on 16 vCPUs (AMD EPYC), summing to 8.9 min.", "r²SCAN single point, 6 runs (cell with vacuum): from 14 s (44 atoms, 12 k-points) to 92 s (176 atoms, 6 k-points) on 16 vCPUs (AMD EPYC), summing to 4.8 min.", "r²SCAN single point, 4 runs (44 atoms): from 21 s (30 k-points) to 33 s (24 k-points) on 4 vCPUs, summing to 1.7 min.", "r²SCAN single point with band energies, 3 runs: from 8 s (44 atoms, 18 k-points, bands at 1 k-point) to 3.4 min (176 atoms, 6 k-points, bands at 14 k-points, cell with vacuum) on 16 vCPUs (AMD EPYC), summing to 5.1 min.", "HSE06 single point with band energies (44 atoms, 18 k-points, bands at 2 k-points): 46 s on 32 vCPUs (AMD EPYC).", "HSE06 single point (132 atoms, 2 k-points, cell with vacuum): 2.8 h on 32 vCPUs (Intel Xeon).", "HSE06 single point (44 atoms, 6 k-points, cell with vacuum): 16 min on 16 vCPUs (AMD EPYC).", "Together these used 111 vCPU-hours.", "These runs were for 3 cuts of its faces together."]}}